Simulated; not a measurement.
{"formula": "ScZrPd", "space_group": "P4mm", "property": "electric field gradients and quadrupole couplings", "method": {"name": "r²SCAN", "program": "our DFT code", "known_error": "In our tests on 74 crystals, none a known magnet or with a U, 83 quadrupole couplings lay typically 10% from the measured ones, but small ones can be far off, and in four salts with nearly degenerate d orbitals Fe's Mössbauer splittings were mostly 1.6 to 3 times too large."}, "notes": ["The gradients are for atoms at rest. Vzz is the tensor's principal value of largest size. A coupling is the size of eQVzz/h, for the isotope's tabulated quadrupole moment Q (Stone, IAEA, INDC(NDS)-0833, 2021). A site's number counts its element's sites in the structure's order.", "The gradients are those of the magnetic state, whose order, uneven filling of the orbitals or slight distortion can give a site a gradient or an asymmetry that the structure's symmetry forbids. Where it makes a site's atoms differ, the largest is given. An NQR line leaves out the hyperfine field of that order, which would split it."], "caution": "Some of these results are doubtful; see the notes after them.", "structure": {"cell": {"a": 3.27, "c": 11.189}, "sites": [["Sc", "1a", 0, 0, 0], ["Sc", "1a", 0, 0, 0.2959], ["Zr", "1a", 0, 0, 0.6026], ["Zr", "1b", 0.5, 0.5, 0.7923], ["Pd", "1b", 0.5, 0.5, 0.1488], ["Pd", "1b", 0.5, 0.5, 0.4437]], "relaxed_in": "r²SCAN", "starting_structure": "a calculated one from the Alexandria database"}, "values": {"sites": {"Sc1": {"Vzz_1e21_V_per_m2": -0.24, "asymmetry": 0.0, "Vzz_axis": "along c", "isotope": "45Sc", "quadrupole_coupling_size_MHz": 1.25, "highest_NQR_line_MHz": 0.269}, "Sc2": {"Vzz_1e21_V_per_m2": 0.23, "asymmetry": 0.0, "Vzz_axis": "along c", "isotope": "45Sc", "quadrupole_coupling_size_MHz": 1.21, "highest_NQR_line_MHz": 0.258}, "Zr1": {"Vzz_1e21_V_per_m2": -0.11, "asymmetry": 0.0, "isotope": "91Zr", "quadrupole_coupling_size_MHz": 0.449, "highest_NQR_line_MHz": 0.135}, "Zr2": {"Vzz_1e21_V_per_m2": 2.81, "asymmetry": 0.0, "isotope": "91Zr", "quadrupole_coupling_size_MHz": 12.0, "highest_NQR_line_MHz": 3.59}, "Pd1": {"Vzz_1e21_V_per_m2": -1.0, "asymmetry": 0.0, "isotope": "105Pd", "quadrupole_coupling_size_MHz": 15.9, "highest_NQR_line_MHz": 4.78}, "Pd2": {"Vzz_1e21_V_per_m2": -3.43, "asymmetry": 0.0, "isotope": "105Pd", "quadrupole_coupling_size_MHz": 54.8, "highest_NQR_line_MHz": 16.4}}}, "ground_state": {"method": "r²SCAN", "program": "our DFT code", "energy_above_hull_meV_per_atom": 52, "magnetic_order": "ferromagnetic", "kind_of_order_is_decided_in_this_method": false}, "notes_on_the_results": {"notes": ["The gradient at Pd1 and Pd2 is what is left of large parts that cancel. In our repeats of gradients over 0.3 × 10²¹ V/m² that passed our other checks, our DFT code's and VASP's sizes differed by over a quarter at 3 of 36 sites of Pd and 12 of 55 of Pt.", "At Zr1, Zr2, Pd1 and Pd2, a coarser mesh of k-points may change the gradient by up to a quarter, or by 0.04 × 10²¹ V/m² where it is small.", "The remaining notes are on the crystal's structure and ground state.", "The magnetic order is undecided, since the lowest states are too close to rank with confidence. DFT often gives a metal weak moments that the real one lacks, so this one's may not be real."]}, "run_times": {"this_property": ["Our DFT code, r²SCAN single point with electric field gradients, 2 runs (6 atoms, spin-polarised): 55 s (1,536 k-points) and 99 s (3,240 k-points) on 16 vCPUs (Intel Xeon)."]}}